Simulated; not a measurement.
{"formula": "Hg2OsF8", "space_group": "P-1", "property": "electric field gradients and quadrupole couplings", "method": {"name": "r²SCAN", "program": "dft", "known_error": "These runs use the DFT code's usual PAW data, as the ground state did."}, "notes": ["The gradients are for atoms at rest. Vzz is the tensor's principal value of largest size. A coupling is the size of eQVzz/h, for the isotope's tabulated quadrupole moment Q (Stone, IAEA, INDC(NDS)-0833, 2021). A site's number counts its element's sites in the structure's order.", "Spin–orbit coupling is left out, which can move the gradients at and beside Hg and Os. In our tests it moved some heavy elements' by next to nothing, and Bi's in Bi₂Se₃ by over half.", "We haven't compared a gradient at Hg and Os with measurement, so the known error doesn't cover it.", "The gradients are those of the magnetic state, whose order, uneven filling of the orbitals or slight distortion can give a site a gradient or an asymmetry that the structure's symmetry forbids. Where it makes a site's atoms differ, the largest is given. An NQR line leaves out the hyperfine field of that order, which would split it.", "The gradient at Os depends on how its open d shell is filled, which spin–orbit coupling, left out here, can change. In our tests on four salts of Fe with nearly degenerate d orbitals, the splittings were mostly 1.6 to 3 times too large.", "The remaining notes are on the crystal's structure and ground state.", "The magnetic orders were compared without spin–orbit coupling, which is strong on Os, and can change which is lowest.", "r²SCAN can choose the wrong magnetic order, or give one to a crystal that really has none."], "caution": "The crystal's structure or ground state is in some doubt; see the notes after the results.", "structure": {"cell": {"a": 4.536, "b": 5.797, "c": 6.624, "alpha": 72.04, "beta": 83.4, "gamma": 77.36}, "sites": [["Hg", "2i", 0.1877, 0.6382, 0.6449], ["Os", "1a", 0, 0, 0], ["F", "2i", 0.1036, 0.986, 0.2843], ["F", "2i", 0.251, 0.6946, 0.9644], ["F", "2i", 0.2953, 0.1905, 0.8654], ["F", "2i", 0.288, 0.4115, 0.4122]], "relaxed_in": "r²SCAN", "starting_structure": "a calculated one from the Alexandria database"}, "values": {"sites": {"Hg": {"Vzz_1e21_V_per_m2": 21.6, "asymmetry": 0.4, "Vzz_axis": "at 87° to its shortest bond (to F)", "isotope": "201Hg", "quadrupole_coupling_size_MHz": 202, "highest_NQR_line_MHz": 104}, "Os": {"Vzz_1e21_V_per_m2": 17.3, "asymmetry": 0.56, "isotope": "189Os", "quadrupole_coupling_size_MHz": 359, "highest_NQR_line_MHz": 189}, "F1": {"Vzz_1e21_V_per_m2": 12.8, "asymmetry": 0.4}, "F2": {"Vzz_1e21_V_per_m2": 12.8, "asymmetry": 0.41}, "F3": {"Vzz_1e21_V_per_m2": 12.2, "asymmetry": 0.27}, "F4": {"Vzz_1e21_V_per_m2": -10.5, "asymmetry": 0.44}}}, "ground_state": {"method": "r²SCAN", "program": "dft", "energy_above_hull_meV_per_atom": 26, "magnetic_order": "antiferromagnetic"}, "notes_on_the_results": {"notes": ["The remaining notes are on the crystal's structure and ground state.", "Without a U, the gap in r²SCAN of a compound with moments on an open d shell can be several times too narrow.", "By the formula's charges, its Os has four 5d electrons, and in an octahedron spin–orbit coupling usually leaves such an ion with no moment (J = 0). So the real crystal may well have no moments on Os, and no order of them. In our tests K₂OsBr₆ and Ba₂YIrO₆ kept their moments even with the coupling, though both are really non-magnetic (Warzanowski et al., doi:10.1103/PhysRevB.108.125120, 2023; and Hammerath et al., arXiv:1707.06027, 2017)."]}, "run_times": {"this_property": ["r²SCAN single point with electric field gradients (22 atoms, 140 k-points, spin-polarised): 27 s on 16 vCPUs (Intel Xeon)."]}}